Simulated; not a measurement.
{"formula": "HgVTeO6", "space_group": "C2/c", "property": "Bader charges", "method": {"name": "r²SCAN, with Bader's analysis of the density", "program": "our DFT code", "known_error": "In our tests on over 100 crystals, our DFT code's and VASP's mean charges of an element differed by 0.01 e in the median, and by about 0.3 e at most, in perchlorates, where our DFT code's match a calculation with all the electrons."}, "notes": ["A Bader charge is not an oxidation state: in a salt it's usually smaller, and in an alloy it also counts how the atoms share the space.", "Our own script averages the atoms' charges, and gives any maximum of the density on a bond between two like atoms of a non-metal or metalloid to those atoms.", "The values leave out spin–orbit coupling.", "The remaining notes are on the crystal's structure and ground state.", "r²SCAN can choose the wrong magnetic order, or give one to a crystal that really has none."], "caution": "The crystal's structure or ground state is in some doubt; see the notes after the results.", "structure": {"cell": {"a": 5.091, "b": 9.212, "c": 10.275, "beta": 96.82}, "sites": [["Hg", "4a", 0, 0, 0], ["V", "4e", 0, 0.3034, 0.25], ["Te", "4e", 0, 0.6184, 0.25], ["O", "8f", 0.0996, 0.4554, 0.1463], ["O", "8f", 0.1688, 0.144, 0.138], ["O", "8f", 0.1792, 0.2403, 0.6531]], "relaxed_in": "r²SCAN", "starting_structure": "a calculated one from the Alexandria database"}, "values": {"mean_charges_e": {"Hg": 1.2, "V": 2.19, "Te": 3.37, "O": -1.13}, "mean_basin_volumes_Å3": {"Hg": 20.2, "V": 7.0, "Te": 8.9, "O": 13.9}}, "ground_state": {"method": "r²SCAN", "program": "our DFT code", "energy_above_hull_meV_per_atom": 28, "magnetic_order": "antiferromagnetic"}, "notes_on_the_results": {"notes": ["The remaining notes are on the crystal's structure and ground state.", "The crystal's relaxation began in space group P-31c with 18 atoms in the primitive cell, and didn't keep that symmetry.", "Without a U, the gap in r²SCAN of a compound with moments on an open d shell can be several times too narrow."]}, "run_times": {"this_property": ["Our DFT code, r²SCAN single point with Bader charges (36 atoms, 128 k-points, spin-polarised): 45 s on 16 vCPUs (AMD EPYC)."]}}